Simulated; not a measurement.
{"fragment": "cyclo[CCHCHCHCH]", "formula": "C5H4", "covered_by": "I*, 4 in the cell, or 3.7 a nm²", "face": "RuAl(100)", "about": "Part of a network of reactions for the thermal atomic layer deposition of RuAl on itself. The slab was cut from the crystal at rev-vdW-DF2's lattice (a = 2.993 Å), and is 8.8 Å thick, with its lowest 57% of atoms held and Al outermost. In rev-vdW-DF2 it had the lowest surface energy of 8 endings of 5 low-index faces that aren't polar, each in its smallest cell, at chemical potentials midway between those of the film's equilibria with its two neighbouring solids. In rev-vdW-DF2's tests of this slab with Cl, CO and an adatom, a finer k-mesh than the energies' moved an energy of adsorption by up to 0.02 eV (0.9%), a wider cell (where the site was the same) by 0.02 eV (0.9%), and more held layers by 0.02 eV (1.2%), where the percentages are of those energies' mean size.", "method": "Plane-wave PAW DFT in our DFT code. rev-vdW-DF2 made the structures and vibrations, from starts that learned potentials proposed, and r²SCAN+rVV10, optB88-vdW and RPBE are single points on those structures. optB88-vdW is close kin to rev-vdW-DF2, so their agreement shows little. RPBE has no dispersion, so it binds large fragments too weakly, to the slab and to each other. A star marks what is adsorbed. Energies are electronic, with no zero-point energy unless they say so. PET-MAD ran with D3 dispersion. The slab is Al48Ru36, with its lowest 48 atoms held, in a cell of 1.07 nm² by 25 Å, with a dipole correction. Its k-mesh is 2×2 shifted for structures and 3×3 for energies, which are extrapolated from a Gaussian smearing of 0.2 eV. Each energy had a search for lower electronic states. rev-vdW-DF2's also tested for a magnet, and the other methods have spin only where it found one. In a bond or a structure the slab's atoms are marked (s) and the layer's (l), and z is from the slab's highest atom under the layer alone. Atoms count as bonded within 1.22 times the sum of their covalent radii plus 0.1 Å, and hollows of different stacking aren't told apart. Wavenumbers are with the slab held still, so by the reduced mass the stretch of a bond to one of its atoms is too low, by up to about half where that atom is much the lighter. The layer is held still too, so the stretch of a heavy atom's bond to one of its light atoms can be several times too low. The layer's copies are spectators, and whatever the equation names is added to them. Every structure has that same count, which stay whole on the slab but are arranged anew, and its energy is taken against the layer alone, as its own search arranged it, which needn't be the lowest way. What is added can squeeze the spectators into the rest of a small cell, which can cost more than on a wide face at this coverage. Only a metal atom that is added, bare or in a complex, may bond to spectators, and not if one of its ligands is their like. Any other bond to one counts as another species, and so as another step. Whether such a layer would form, or last at a process's temperature, isn't tested here.", "the_layer_alone_in_rev-vdW-DF2": {"copies_by_their_bonds": {"I to 2 Al": 4}}, "known_errors": ["Against 9 binding energies of H, O and small molecules on Ru, Rh and Ir, derived from measurements, the mean absolute error was 0.33 eV (29% of the mean size) in rev-vdW-DF2, 0.49 (43%) in r²SCAN+rVV10, 0.33 (29%) in optB88-vdW and 0.29 (25%) in RPBE. In rev-vdW-DF2, all of them were too strong. RPBE's error is mostly that of NH₃ and two alkanes, which it binds too weakly or not at all. In rev-vdW-DF2, 7 differences between them of over 0.2 eV (0.61 on average) were 25% off, and 100% had the right sign. So rev-vdW-DF2 missed our pass mark (0.2 eV and 25%, with differences under 50% off and 85% right in sign). Trends between faces are barely tested. No measured case had a halogen, a precursor or a large ligand, or was on Mo or a compound.", "That check is of clean faces. Among spectators only two values were checked, water's binding among O on Ru and CO's barrier to burning among O on Rh (with 0.44 of a layer, against the measured 0.5), and the mean absolute error was 0.18 eV (20% of the mean size) in rev-vdW-DF2, 0.33 (37%) in r²SCAN+rVV10, 0.18 (21%) in optB88-vdW and 0.27 (30%) in RPBE. These are too few for a pass.", "A lower arrangement may exist. A fragment that is no step's reactant has seldom had such a start.", "Of 161 random states and tops on covered faces, a search twice as long from another seed found one lower by over 0.1 eV for 29 (18%), by 1.12 eV at most, and only a higher one for 25. It found one for 1 of the 2 that had none.", "In 14 random cases with no spin in the narrower cells, VASP's r²SCAN+rVV10 gave the saddles' heights over their two ends within 0.008 eV of this program's on average (1.0% of their mean size), and 0.04 eV at worst."], "search": "The learned potential PET-MAD relaxed 68 starts, and then 32 changes to the lowest. Some were set aside, as it bonded to a spectator (14 starts); it broke up (1 start). Another learned potential relaxed the lowest again. DFT relaxed 5 of the proposed structures.", "reaction": "5 CH4(g) → cyclo[CCHCHCHCH]* + 8 H2(g)", "its_energy_eV": {"covered": {"rev-vdW-DF2": 5.6, "r²SCAN+rVV10": 6.46, "optB88-vdW": 5.49, "RPBE": 7.36, "range": "1.87 eV, 30% of their mean size (0.97 eV without RPBE)", "signs": "agree"}, "clean": {"rev-vdW-DF2": 5.32, "r²SCAN+rVV10": 6.23, "optB88-vdW": 5.23, "RPBE": 6.59}}, "rise_from_the_clean_face_eV": {"rev-vdW-DF2": 0.28, "r²SCAN+rVV10": 0.23, "optB88-vdW": 0.26, "RPBE": 0.78, "range": "0.55 eV, 142% of their mean size (0.05 eV without RPBE)", "signs": "agree"}, "in_rev-vdW-DF2": {"bonded": "C to 1 Al (×3)", "bonded_on_the_clean_face": "C to 1 Al (×3)", "bonds_to_the_slab_Å": {"C1–Al(s)": [2.02], "C2–Al(s)": [2.24], "C8–Al(s)": [2.22]}, "own_bonds_Å": {"C1–C2": 1.43, "C2–H3": 1.1, "C2–C4": 1.45, "C4–H5": 1.09, "C4–C6": 1.4, "C6–H7": 1.09, "C1–C8": 1.44, "C6–C8": 1.44, "C8–H9": 1.1}, "bader_charge_e": -1.49, "bader_charges_e": {"C1": -0.6, "C2": -0.41, "H3": 0.06, "C4": -0.18, "H5": 0.05, "C6": -0.12, "H7": 0.07, "C8": -0.42, "H9": 0.06}, "work_function_eV": {"the_layer_alone": 4.81, "with_it": 4.91}, "to_the_nearest_spectators_Å": ["H9–I(l) 2.90", "H7–I(l) 2.90", "H3–I(l) 3.00"], "structure_Å": "C1 0.00 0.00 1.66; C2 0.91 1.07 1.94; H3 1.98 0.92 2.16; C4 0.18 2.23 2.38; H5 0.61 3.16 2.75; C6 -1.18 1.89 2.42; H7 -1.98 2.53 2.78; C8 -1.31 0.53 1.98; H9 -2.16 -0.12 2.22; Al(s) 0.24 -1.15 0.02; Al(s) 1.79 1.33 -0.11; Al(s) -2.20 0.54 -0.06; I(l) -2.89 -2.93 2.36; I(l) -3.01 5.24 2.62; I(l) 3.73 -1.50 2.38"}, "run_times": ["a search for a fragment's layers with the learned potential PET-MAD (96 atoms): 1,724 s on 16 vCPUs (AMD EPYC).", "anneals by molecular dynamics, and relaxations with a learned potential, and not DFT (88 atoms): 84 s on one shared H100.", "relaxations with a learned potential, and not DFT, 2 runs (88 to 97 atoms): 1 to 2 s each on one shared H100.", "rev-vdW-DF2 relaxation of a slab in our DFT code, 9 runs (88 to 97 atoms): 47 to 195 s each on 16 vCPUs (AMD EPYC, Intel Xeon).", "rev-vdW-DF2 single point on a slab in our DFT code, with a search for lower electronic states, 3 runs (88 to 97 atoms): 68 to 394 s each on 16 vCPUs (AMD EPYC, Intel Xeon).", "a search for a fragment's poses with the learned potential PET-MAD (93 atoms): 578 s on 16 vCPUs (AMD EPYC).", "a search for a fragment's poses among spectators with the learned potential PET-MAD (97 atoms): 379 s on 16 vCPUs (AMD EPYC).", "r²SCAN+rVV10 single point on a slab in our DFT code, with a search for lower electronic states, 2 runs (88 to 97 atoms): 194 to 207 s each on 16 vCPUs (AMD EPYC, Intel Xeon).", "optB88-vdW single point on a slab in our DFT code, with a search for lower electronic states, 2 runs (88 to 97 atoms): 62 to 279 s each on 16 vCPUs (AMD EPYC, Intel Xeon).", "RPBE single point on a slab in our DFT code, with a search for lower electronic states, 2 runs (88 to 97 atoms): 42 to 113 s each on 16 vCPUs (AMD EPYC, Intel Xeon).", "rev-vdW-DF2 force constants of an adsorbate by finite differences in our DFT code, 2 runs (97 atoms): 452 to 1,375 s each on 16 vCPUs (Intel Xeon)."]}